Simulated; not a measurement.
{"formula": "Nb3TeI7", "space_group": "P3m1", "property": "band gap", "method": {"name": "HSE06, without phonons or spin–orbit coupling, but for the values that name the coupling", "program": "dft", "known_error": "We have no test on such crystals, and in our tests on other compounds of early transition metals HSE06 was usually wider than the measured gap, mostly an edge of absorption, by 0.4 to 1.0 eV."}, "notes": ["The change that spin–orbit coupling makes to the gap is from HSE06 made self-consistent with it."], "structure": {"cell": {"a": 7.67, "c": 6.949}, "sites": [["Nb", "3d", 0.132, 0.868, 0], ["Te", "1a", 0, 0, 0.2971], ["I", "1b", "1/3", "2/3", 0.7865], ["I", "3d", 0.5012, 0.4988, 0.2229], ["I", "3d", 0.8309, 0.1691, 0.7363]], "relaxed_in": "r²SCAN+rVV10", "starting_structure": "a calculated one from the Materials Project"}, "values": {"band_gap_eV": 1.17, "gap_type": "direct", "valence_top_at": "Γ", "conduction_bottom_at": "Γ", "least_direct_gap_eV": 1.17, "band_gap_with_spin_orbit_eV": 1.08, "least_direct_gap_with_spin_orbit_eV": 1.08}, "ground_state": {"method": "r²SCAN+rVV10", "program": "dft", "energy_above_hull_meV_per_atom": 0, "band_gap_eV": 0.62, "band_gap_with_spin_orbit_eV": 0.55, "magnetic_order": "none"}, "notes_on_the_results": {"notes": ["The coupling changes the ground state's gap, and its direct gaps on average, by so little that the bands are taken not to be inverted by it."]}, "run_times": {"this_property": ["HSE06 single point (11 atoms, 48 k-points): 29 s on 16 vCPUs (AMD EPYC).", "HSE06 single point with band energies, 2 runs (11 atoms): 33 s (18 k-points, bands at 2 k-points) and 44 s (3×3×3 k-mesh, bands at 4 k-points) on 16 vCPUs (AMD EPYC).", "HSE06+SOC single point with band energies (11 atoms, 3×3×3 k-mesh, bands at 1 k-point): 5.2 min on 16 vCPUs (AMD EPYC).", "Together these used 1.9 vCPU-hours."]}}